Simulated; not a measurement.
{"formula": "Mn2O(BO3)", "space_group": "P2_1/c", "property": "band gap and magnetic moments under pressure", "method": {"name": "r²SCAN+U (U = 1.7 eV on Mn), from cells of slightly less and more volume with the shape and atoms relaxed, at 0 K", "program": "dft", "known_error": "In our tests of r²SCAN on nine mostly stiff crystals without moments, the gap's dE/d ln V was on average 1.0 eV from the measured one and its dE/dP 7 meV per GPa, though a soft crystal's error per GPa can be many times that, and those tests say nothing of a magnet's slopes."}, "notes": ["The remaining notes are on the crystal's structure and ground state.", "In our tests on oxides, the gap in r²SCAN with a U missed measured ones by 0.5 eV on average, and was about as often too wide as too narrow.", "r²SCAN+U can choose the wrong magnetic order, or give one to a crystal that really has none."], "structure": {"cell": {"a": 3.262, "b": 9.521, "c": 9.802, "beta": 108.5}, "sites": [["Mn", "4e", 0.1038, 0.0975, 0.3256], ["Mn", "4e", 0.28, 0.616, 0.5601], ["B", "4e", 0.44, 0.1713, 0.6354], ["O", "4e", 0.1053, 0.5115, 0.3869], ["O", "4e", 0.3673, 0.2458, 0.5082], ["O", "4e", 0.3549, 0.0322, 0.6287], ["O", "4e", 0.408, 0.7389, 0.7324]], "relaxed_in": "r²SCAN+U (U = 1.7 eV on Mn)", "starting_structure": "a calculated one from the Materials Project"}, "values": {"gap_slope_with_pressure_meV_per_GPa": -10.8, "gap_slope_with_log_volume_eV": 1.46, "least_direct_gap_slope_with_log_volume_eV": 1.45, "log_moment_slope_with_log_volume": 0.13, "hydrostatic_bulk_modulus_GPa": 134}, "ground_state": {"method": "r²SCAN+U", "program": "dft", "energy_above_hull_meV_per_atom": 0, "band_gap_eV": 1.33, "magnetic_order": "antiferromagnetic"}, "notes_on_the_results": {"notes": ["With 2% less and more volume (steps of 0.02 in ln V), and the shape and atoms relaxed, in the same magnetic order, the pressure changes by +2.84 and −2.54 GPa, which is a bulk modulus of 134 GPa. Each 1% of volume changes a by 0.56%, b by 0.24% and c by 0.22%, and the angles too.", "The r²SCAN+U gap changes by −27 meV when squeezed and by +31 meV when stretched, so dE/d ln V is 1.46 eV and dE/dP is −10.8 meV per GPa.", "The gap stays direct, so the least direct gap has nearly the same slope.", "The integral of the spin density's size, which is 1.29 μB per atom, changes by −0.26% when squeezed and by +0.26% when stretched, so d ln m/d ln V is 0.13."]}, "run_times": {"this_property": ["r²SCAN+U relaxation in a fixed cell, 7 runs (28 atoms, 144 k-points, spin-polarised): from 73 s (2 steps) to 3.5 min (6 steps) on 16 vCPUs (AMD EPYC), summing to 19 min.", "r²SCAN+U single point with band energies, 3 runs (28 atoms, 144 k-points, bands at 87 k-points, spin-polarised): 65 to 77 s each on 16 vCPUs (AMD EPYC), summing to 3.6 min.", "Together these used 6.1 vCPU-hours."]}}